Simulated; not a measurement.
{"formula": "Y3O4Cl", "space_group": "Cmcm", "property": "band gap under pressure", "method": {"name": "r²SCAN, from cells of slightly less and more volume with the shape and atoms relaxed, at 0 K", "program": "dft", "known_error": "In our tests of r²SCAN on nine mostly stiff crystals without moments, the gap's dE/d ln V was on average 1.0 eV from the measured one and its dE/dP 7 meV per GPa, though a soft crystal's error per GPa can be many times that."}, "notes": ["The remaining notes are on the crystal's structure and ground state.", "The gap in r²SCAN is typically 20 to 30% too narrow, by our tests."], "values": {"gap_slope_with_pressure_meV_per_GPa": 21.8, "gap_slope_with_log_volume_eV": -2.42, "least_direct_gap_slope_with_log_volume_eV": -2.42, "hydrostatic_bulk_modulus_GPa": 111}, "structure": {"cell": {"a": 4.025, "b": 11.62, "c": 11.602}, "sites": [["Y", "4c", 0, 0.3763, 0.25], ["Y", "8f", 0, 0.3204, 0.6013], ["O", "4c", 0, 0.5611, 0.25], ["O", "4c", 0, 0.8022, 0.25], ["O", "8f", 0, 0.267, 0.0886], ["Cl", "4a", 0, 0, 0]], "relaxed_in": "r²SCAN", "starting_structure": "a calculated one from the Materials Cloud three-dimensional crystals database, as copied in the data set Massive Atomic Diversity"}, "ground_state": {"method": "r²SCAN", "program": "dft", "energy_above_hull_meV_per_atom": 13, "band_gap_eV": 4.85, "magnetic_order": "none"}, "notes_on_the_results": {"notes": ["With 2% less and more volume (steps of 0.02 in ln V), and the shape and atoms relaxed, the pressure changes by +2.31 and −2.13 GPa, which is a bulk modulus of 111 GPa. Each 1% of volume changes a by 0.41%, b by 0.30% and c by 0.29%.", "The r²SCAN gap changes by +48 meV when squeezed and by −49 meV when stretched, so dE/d ln V is −2.42 eV and dE/dP is 21.8 meV per GPa.", "The gap stays direct, so the least direct gap has nearly the same slope."]}, "run_times": {"this_property": ["r²SCAN relaxation in a fixed cell, 6 runs (16 atoms, 180 k-points): from 9 s to 18 s (both of those: 4 steps) on 16 vCPUs (AMD EPYC), summing to 75 s.", "r²SCAN single point with band energies, 3 runs (16 atoms, 40 k-points, bands at 31 k-points): 12 to 13 s each on 4 vCPUs (AMD EPYC), summing to 38 s.", "Together these used 23 vCPU-minutes."]}}